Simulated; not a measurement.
{"formula": "Ta2NiB2", "space_group": "P4/mbm", "property": "orbital make-up of the electronic states", "method": {"name": "r²SCAN, with Löwdin's projections of the states", "program": "our DFT code", "known_error": "In our tests on 61 crystals, our DFT code and VASP agreed within 0.05 eV on a centre and 1 point on a share nine times in ten, but another choice of orbitals often changes a share by 10 to 60% of itself, and typically moves a centre by 0.1 eV, or by 0.3 for an early metal's d and 0.7 for a metal's p."}, "notes": ["Our DFT code projects the states on free atoms' orbitals, made orthogonal by Löwdin's method, and our own script averages over energy, so counts and shares are approximate.", "A shell's centre is the mean energy of the middle 80% of its filled states, over all its element's atoms, and its marks are the means around their 10% and 90% points. Its count includes its share of the bonds, so a formally empty shell has one too.", "Energies are from the Fermi level, and states are counted down to −12 eV, or −17 for Ta 5d and B 2p. A shell may have gaps between its marks, so its centre is a mean and needn't be a level. Weight in a distant band can pull a mark far out, and the centre too.", "Densities of states are of both spins, and are converged to about 5%, except beside narrow peaks and in dips. Those at the Fermi level are averaged over about 0.1 eV, so beside a steep edge they take in its tail.", "The rest of the states lies in shells that aren't named, such as most elements' outer s, or in no orbital, as between the atoms. Most metals' empty p shells aren't projected on, so their neighbours' counts and shares take in part of that weight.", "These states are calculated without spin–orbit coupling, which would split Ta 5d."], "values": {"filled_shells": {"Ta 5d": {"electrons_per_atom": 4.0, "centre_eV": -3.37, "lower_mark_eV": -7.4, "upper_mark_eV": -0.5}, "Ni 3d": {"electrons_per_atom": 8.7, "centre_eV": -2.36, "lower_mark_eV": -4.0, "upper_mark_eV": -0.6}, "B 2p": {"electrons_per_atom": 2.6, "centre_eV": -4.26, "lower_mark_eV": -7.9, "upper_mark_eV": -1.7}}, "states_at_the_fermi_level_per_eV_per_atom": 0.46, "mean_states_per_eV_per_atom_in_ranges_from_the_fermi_level": {"−1.5 to 0 eV": 0.58, "−0.3 to 0 eV": 0.58, "0 to 0.3 eV": 0.38, "0 to 1.5 eV": 0.32}, "shares_at_the_fermi_level_percent": {"Ta 5d": 53, "Ni 3d": 34, "B 2p": 9, "the rest": 4}, "states_at_the_fermi_level_per_eV_per_atom_of_its_element": {"Ta 5d": 0.61, "Ni 3d": 0.78, "B 2p": 0.11}}, "structure": {"cell": {"a": 5.79, "c": 3.314}, "sites": [["Ta", "4g", 0.181, 0.681, 0], ["Ni", "2b", 0, 0, 0.5], ["B", "4h", 0.3909, 0.8909, 0.5]], "relaxed_in": "r²SCAN", "starting_structure": "a calculated one from the Alexandria database"}, "ground_state": {"method": "r²SCAN", "program": "our DFT code", "energy_above_hull_meV_per_atom": 76, "magnetic_order": "none"}, "notes_on_the_results": {"notes": ["Within 1.5 eV of the Fermi level the density of states, per eV and atom and averaged over about 0.1 eV, is highest (1.10) at −0.45 eV. It stays above half of that from −0.78 to −0.08 eV. Within 1.5 eV of the Fermi level it is lowest (0.25) at +0.65 eV.", "The remaining notes are on the crystal's structure and ground state.", "Another structure of this formula, one from Alexandria in space group Immm, lies 46 meV per atom below the crystal."]}, "run_times": {"this_property": ["Our DFT code, r²SCAN single point with density of states (10 atoms, 396 k-points, 2,880-point k-mesh for the density of states): 12 s on 16 vCPUs (AMD EPYC)."]}}